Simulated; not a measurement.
{"formula": "La2Rh2Pd", "space_group": "Immm", "property": "electric field gradients and quadrupole couplings", "method": {"name": "r²SCAN", "program": "our DFT code", "known_error": "In our tests on 74 crystals, 83 quadrupole couplings of various elements lay typically 10% from the measured ones, and within 25% four times in five, though small ones can be far off."}, "notes": ["The gradients are for atoms at rest. Vzz is the tensor's principal value of largest size. A coupling is the size of eQVzz/h, for the isotope's tabulated quadrupole moment Q (Stone, IAEA, INDC(NDS)-0833, 2021).", "The gradient at Pd is what is left of large parts that cancel. In our repeats of gradients over 0.3 × 10²¹ V/m² that passed our other checks, our DFT code's and VASP's sizes differed by over a quarter at 3 of 36 sites of Pd and 12 of 55 of Pt."], "caution": "Some of these results are doubtful; see the notes after them.", "values": {"sites": {"La": {"Vzz_1e21_V_per_m2": 5.74, "asymmetry": 0.57, "Vzz_axis": "along b", "isotope": "139La", "quadrupole_coupling_size_MHz": 28.6, "highest_NQR_line_MHz": 5.92}, "Rh": {"Vzz_1e21_V_per_m2": 15.4, "asymmetry": 0.2}, "Pd": {"Vzz_1e21_V_per_m2": 10.3, "asymmetry": 0.67, "isotope": "105Pd", "quadrupole_coupling_size_MHz": 164, "highest_NQR_line_MHz": 45.8}}}, "structure": {"cell": {"a": 4.634, "b": 5.699, "c": 8.18}, "sites": [["La", "4i", 0, 0, 0.2935], ["Rh", "4g", 0, 0.2584, 0], ["Pd", "2b", 0, 0.5, 0.5]], "relaxed_in": "r²SCAN", "starting_structure": "a calculated one from the Alexandria database"}, "ground_state": {"method": "r²SCAN", "program": "our DFT code", "energy_above_hull_meV_per_atom": 39, "magnetic_order": "none"}, "notes_on_the_results": {"notes": ["At Rh and Pd, a coarser mesh of k-points may change the gradient by up to a quarter, or by 0.04 × 10²¹ V/m² where it is small."]}, "run_times": {"this_property": ["Our DFT code, r²SCAN single point with electric field gradients (5 atoms, 3,888 k-points): 14 s on 16 vCPUs (AMD EPYC).", "Our DFT code, r²SCAN single point with electric field gradients (5 atoms, 1,728 k-points): 22 s on 4 vCPUs (AMD EPYC).", "Together these used 5.2 vCPU-minutes."]}}